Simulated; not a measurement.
{"formula": "Mg2AgZn6", "space_group": "C2/m", "property": "plasma frequency and Fermi velocity", "method": {"name": "r²SCAN", "program": "The DFT code and BoltzTraP2 26.3.1", "known_error": "In our tests on 28 metals, its plasma frequencies missed the measured ones by 13% in the median and were mostly too high, most of all in the magnets Fe and FeSn, at 1.7 and 2.6 times the measured."}, "notes": ["BoltzTraP2 interpolated the bands from 3038 irreducible k-points. The sums over the Fermi surface are at 300 K, without spin–orbit coupling. The plasma frequency is Drude's, unscreened. All electrons are taken to have one mean free path λ, which isn't calculated. Correlations that make electrons heavier are left out."], "values": {"plasma_frequency_eV": 6.29, "rms_fermi_velocity_1e5_m_per_s": 10.5, "resistivity_times_mean_free_path_1e-16_ohm_m2": 13.8, "lowest_plasma_frequency_eV": 5.67, "highest_plasma_frequency_eV": 6.8, "resistivity_times_mean_free_path_along_best_axis_1e-16_ohm_m2": 11.9, "resistivity_times_mean_free_path_along_worst_axis_1e-16_ohm_m2": 16.5}, "structure": {"cell": {"a": 8.36, "b": 5.145, "c": 6.912, "beta": 100.87}, "sites": [["Mg", "4i", 0.3257, 0, 0.9148], ["Ag", "2a", 0, 0, 0], ["Zn", "4i", 0.2344, 0, 0.4623], ["Zn", "8j", 0.0478, 0.2551, 0.6917]], "relaxed_in": "r²SCAN", "starting_structure": "a calculated one from the Alexandria database"}, "ground_state": {"method": "r²SCAN", "program": "dft", "energy_above_hull_meV_per_atom": 63, "magnetic_order": "none"}, "notes_on_the_results": {"notes": ["The plasma frequency is 6.80 eV at 16° from the normal to the ab plane, 6.34 along b and 5.67 at 16° from a, with a root mean square of 6.29. On their own k-mesh, these sums have 0.22 states per eV and atom at the Fermi level.", "The resistivity times λ is 11.9 × 10⁻¹⁶ Ω m² at 11° from the normal to the ab plane, 13.6 along b and 16.5 at 11° from a, with a harmonic mean of 13.8."]}, "run_times": {"this_property": ["r²SCAN single point with band energies, 8 runs (9 atoms, 300 k-points): from 11 s (bands at 152 k-points) to 29 s (bands at 1,519 k-points) on 16 vCPUs (AMD EPYC), summing to 2.2 min.", "BoltzTraP2, band interpolation and Boltzmann transport, 4 runs (9 atoms, 4 bands): from 10 s (1,050 irreducible k-points) to 52 s (3,038 irreducible k-points) on 4 vCPUs (AMD EPYC), summing to 84 s.", "Together these used 40 vCPU-minutes."]}}